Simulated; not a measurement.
{"formula": "Ti4GeSi7", "space_group": "P-1", "property": "barrier to an atom's migration", "of": {"atom": "Si", "mechanism": "interstitial", "path": "the easiest that leads in all three directions"}, "method": {"name": "r²SCAN in a supercell, on paths from nudged elastic bands in the learned potential PET-MAD", "program": "The DFT code, with UPET 0.3.1 and ASE 3.30 for the paths"}, "notes": ["The barrier is the least energy, above the lowest form of one isolated interstitial, at which the hops that were found join into one network in three directions. The energy to make the interstitial, its binding to other defects, and zero-point motion are left out.", "The supercell has 48 atoms and repeats every 7.9 Å, with the crystal's lattice held. The interstitial is neutral, since the crystal is a metal.", "The potential's own figures, the hops' lengths and the size corrections come from structures that the learned potential PET-MAD relaxed and DFT didn't. The potential was trained on r²SCAN.", "Each energy has its own size correction, for the strain between the defect and its periodic copies, which the potential finds in a cell of 288 atoms.", "The search follows a limited number of forms and hops, and can miss a lower path.", "Fixed settings of the search for hops, unless a run says otherwise: BFGS relaxes the defect's forms to 0.015 eV/Å or for 150 steps, whichever comes first. Each hop is first relaxed halfway along, in up to 5 of the roomiest ways past the atoms in between. Only hops that may bear on a barrier, and a few more, get a band, by one of those ways. Another way gets one only if its middle lies below that band's top, so a lower way can be missed. A band starts with 5 to 9 images between its ends, and has springs of 1 eV/Å² and the improved tangent. FIRE moves it to 0.3 eV/Å or for 25 steps, and then, with its top image climbing and looser limits for the others, to 0.04 eV/Å or for 80 steps. A band that passes a resting place is split there. A top image that hasn't settled is then moved on its own, by BFGS. A hop is given up if its ends relax to other places, if over 0.12 eV/Å is left on its top image, or if an atom jumps over 2.2 Å between images. In a larger cell BFGS relaxes each form and saddle to 0.01 eV/Å or for 110 steps, with a saddle kept from moving along its band. Any band still running 120 minutes into the search is stopped, and so is any relaxation at 180 minutes.", "Fixed settings of DFT's correction of a hop: it takes up to 10 quasi-Newton steps, which start from the potential's force constants and move no atom over 0.2 Å. They end once the next is predicted to change the energy by under 0.02 eV, or 0.06 after the last that is allowed, and that change is added. A saddle whose first forces reach 0.15 eV/Å (rms) is also tested by a step off it, if any step is left."], "caution": "Some of these results are doubtful; see the notes after them.", "values": {"barrier_in_all_three_directions_eV": 2.54, "hops_calculated_in_DFT": [{"between": "form A and form B", "atoms_move_by_Å": [3.83, 1.74], "saddle_above_the_lowest_form_eV": 2.54}, {"between": "form A and form C", "atoms_move_by_Å": [3.81, 1.73], "saddle_above_the_lowest_form_eV": 2.54}, {"between": "form C and form D", "atoms_move_by_Å": [3.9, 1.73], "saddle_above_the_lowest_form_eV": 2.81}, {"between": "form B and form D", "atoms_move_by_Å": [3.9, 1.74], "saddle_above_the_lowest_form_eV": 2.82}], "energy_above_the_lowest_form_eV": {"form A": 0.0, "form B": 0.17, "form C": 0.17}, "neighbours_of_the_atom_that_moves_farthest": {"at_the_limiting_saddle": "2 Si at 2.24 to 2.31 Å, 4 Ti at 2.43 to 2.59 Å and 1 Ge at 2.47 Å", "nearest_other_atom_there": "Si at 3.29 Å"}, "size_correction_in_the_barrier_eV": 0.08, "by_the_learned_potential_alone": {"barrier_in_all_three_directions_eV": 2.32, "energies_along_the_limiting_hop_without_size_correction_eV": [0.0, 0.5, 1.14, 0.52, 0.11, 0.63, 1.7, 2.24, 1.17, 0.1], "limiting_hop_bows_by_Å": 0.7}}, "structure": {"cell": {"a": 7.152, "b": 7.91, "c": 7.931, "alpha": 89.77, "beta": 63.2, "gamma": 63.12}, "sites": [["Ti", "2i", 0.0044, 0.2903, 0.4467], ["Ti", "2i", 0.2472, 0.7085, 0.0511], ["Ti", "2i", 0.2579, 0.29, 0.9482], ["Ti", "2i", 0.4922, 0.7085, 0.553], ["Ge", "2i", 0.0746, 0.3806, 0.7202], ["Si", "2i", 0.062, 0.9993, 0.6249], ["Si", "2i", 0.175, 0.6223, 0.7817], ["Si", "2i", 0.1875, -0.0003, 0.8752], ["Si", "2i", 0.3129, 0.9994, 0.1247], ["Si", "2i", 0.3279, 0.3776, 0.2205], ["Si", "2i", 0.4295, 0.6127, 0.2782], ["Si", "2i", 0.4366, 0.0002, 0.3748]], "relaxed_in": "r²SCAN", "starting_structure": "an ordered model of a disordered alloy, made by putting other elements into a structure from the Materials Project or the Crystallography Open Database and relaxing it with the learned potential PET-OMat"}, "ground_state": {"method": "r²SCAN", "program": "dft", "energy_above_hull_meV_per_atom": 21, "magnetic_order": "none"}, "notes_on_the_results": {"notes": ["As the potential relaxes it, without DFT, the interstitial can rest in several forms. Form A is at (0.27, 0.87, 0.34), with 5 Si at 2.20 to 2.26 Å and 5 Ti at 2.68 to 2.79 Å. Form B, which is 0.11 eV higher, is at (0.48, 0.12, 0.16), with 5 Si at 2.20 to 2.27 Å and 5 Ti at 2.71 to 2.76 Å. Form C, which is 0.11 eV higher, is at (0.98, 0.12, 0.16), with 5 Si at 2.20 to 2.27 Å and 5 Ti at 2.69 to 2.76 Å. Form D, which is 0.49 eV higher, is at (0.24, 0.12, 0.65), with 4 Si at 2.24 Å and 1 Ge at 2.25 Å.", "The path also needs 5 other kinds of hop, with lower saddles, which this calculation left to the potential.", "In the potential, and before any correction for the cell's size, the limiting hop has a resting place on the way, 2.13 eV below the saddle.", "On the potential's interstitial and saddle, r²SCAN found forces of 0.15 eV/Å (rms). Relaxing them in r²SCAN moved atoms by up to 0.05 Å. That took 1 step for the interstitial and 1 step for the saddle.", "Of 80 candidate hops, the potential has a finished band for 67. With no correction for the cell's size, it has the limiting hop's top at 2.24 eV. The lowest hops that this calculation left to the potential are one from form A to form C, in which 2 atoms move together, by 1.97 and 1.96 Å, with its top at 1.15 eV; one from form A to form B, in which 2 atoms move together, by 1.97 and 1.97 Å, at 1.21 eV; one from form B to form C, in which 2 atoms move together, by 1.98 and 1.97 Å, at 1.25 eV. Those with no finished band include one from form C to form D, in which 2 atoms move, by 4.07 and 1.96 Å, whose roughly relaxed middle lies at 1.02 eV (though its saddle is probably over 1.87).", "No barrier is given for the easiest path, since one candidate hop's saddle wasn't reached or wasn't sought, and the learned potential's rough energy halfway along it leaves open that this hop gives a lower path.", "In the supercell the potential has 1.25 eV for the saddle that limits its own easiest path, and on the same structures, with no atom moved, a second potential, PET-OMat, has 1.09 eV."]}, "run_times": {"this_property": ["The learned potential PET-MAD, relaxations and nudged elastic bands for an interstitial's hops, then single points of the smaller cell in PET-OMat (49 atoms, at least 67 paths, minima and saddles relaxed again with 289 atoms): 67 min on 16 vCPUs (AMD EPYC).", "The learned potential PET-MAD, finite-difference Hessian to precondition DFT's steps, 7 runs (49 atoms): 37 to 48 s each on 4 vCPUs (AMD EPYC), summing to 5.1 min.", "r²SCAN single point, 18 runs (49 atoms, 84 k-points): 58 to 74 s each on 16 vCPUs (AMD EPYC), summing to 20 min.", "Together these used 24 vCPU-hours."]}}